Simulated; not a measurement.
{"formula": "MgSiO3", "space_group": "C2/c", "property": "point defect", "of": {"defect": "Mg vacancy", "site": ["Mg", "4e", 0, 0.7378, 0.25]}, "method": {"name": "HSE06 supercell at one k-point, with the atoms held where r²SCAN left them after a search in PBEsol, and corrected for its size", "program": "VASP 6.6.1, with our DFT code for the band gap and the permittivities, and pydefect 0.10.1 for the correction", "known_error": "This sort of defect wasn't checked systematically, but donors' levels deeper than 0.1 eV were 0.3 eV from measured ones on average, and anion vacancies' 0.5 eV; it binds localised holes less deeply than our study in r²SCAN, by up to 2 eV in the widest gaps."}, "notes": ["VASP then ran HSE06 on six of the defect's structures and on the perfect cell, with the atoms held. Those are the states that were stable in r²SCAN or might become so, and the hybrid hasn't tested any other charge. The valence-band top is the perfect cell's highest level, moved by r²SCAN's step from its k-point to the true top, and the gap of 6.6 eV is HSE06's by our DFT code.", "Only the nearest neighbours are listed, so longer bonds may be left out.", "The remaining notes are on the crystal's structure and ground state.", "The gap in r²SCAN is typically 20 to 30% too narrow, by our tests."], "caution": "Some of these results are doubtful; see the notes after them.", "values": {"host_band_gap_eV": 6.58, "stable_charges": [3, 2, 1, -1, -2], "transition_levels": [{"charges": "+3/+2", "above_valence_band_eV": 0.47, "below_conduction_band_eV": 6.11}, {"charges": "+2/+1", "above_valence_band_eV": 0.95, "below_conduction_band_eV": 5.63}, {"charges": "+1/-1", "above_valence_band_eV": 1.28, "below_conduction_band_eV": 5.31}, {"charges": "-1/-2", "above_valence_band_eV": 1.78, "below_conduction_band_eV": 4.81}]}, "structure": {"cell": {"a": 10.064, "b": 8.719, "c": 5.309, "beta": 112.5}, "sites": [["Mg", "4e", 0, 0.0976, 0.25], ["Mg", "4e", 0, 0.7378, 0.25], ["Si", "8f", 0.2081, 0.4097, 0.2039], ["O", "8f", 0.1183, 0.0931, 0.6647], ["O", "8f", 0.1222, 0.2521, 0.1579], ["O", "8f", 0.1513, 0.4709, 0.8827]], "relaxed_in": "r²SCAN", "starting_structure": "a calculated one from the Materials Project"}, "ground_state": {"method": "r²SCAN", "program": "our DFT code", "energy_above_hull_meV_per_atom": 7, "magnetic_order": "none"}, "notes_on_the_results": {"notes": ["Charges from +4 to −2 were calculated, in a supercell of 80 atoms whose images lie 10.1 Å apart. There, at one mean-value k-point, away from Γ, VASP relaxed 41 defect structures with PBEsol, and then, with r²SCAN, the best at each charge that the defect held. A relaxation stops, often at its first step in the second functional, once it is predicted to gain under 4 meV more in the first or 8 meV in the second, and that gain is counted. One that runs out of steps may have up to 50 meV left. The size correction (after Kumagai and Oba) uses a static permittivity of 6.0 to 7.0 by axis. Of two sites it is on the one that is lowest at a charge of −2, by 1.38 eV in PBEsol. Its other charges were started only there, and on another site its levels may differ.", "As the Fermi level rises through the gap, the defect's charge goes from +3 to +2, then +1, then −1, then −2. (+3/+2) lies 0.47 eV above the valence-band top and 6.11 eV below the conduction-band bottom. (+2/+1) lies 0.95 eV above the valence-band top and 5.63 eV below the conduction-band bottom. (+1/−1) lies 1.28 eV above the valence-band top and 5.31 eV below the conduction-band bottom. It takes more than one electron at once (negative U), and there the charge 0 lies 0.22 eV higher. (−1/−2) lies 1.78 eV above the valence-band top and 4.81 eV below the conduction-band bottom.", "Counting from the valence-band top, the study from r²SCAN's energies, in the same gap, has (+3/+2) at 0.64 eV; (+2/−1) unsettled at 0.74 eV; (−1/−2) at 2.81 eV. That study's energy at a charge of −1 isn't plain r²SCAN's, whose self-interaction tends to spread a carrier. The trapped hole's energy is taken from its orbital, as calculated in the same structure without that carrier. Not all of that study's levels are settled.", "At a charge of −2, its 6 nearest O (at first 2.04 to 2.30 Å away) move by 0.1 to 0.4 Å outwards. At a charge of −1, with one unpaired electron and 81% of the atoms' spin on one O, its 6 nearest O (at first 2.04 to 2.30 Å away) move by 0.1 to 0.4 Å outwards. At a charge of +1, with one unpaired electron and 70% of the atoms' spin on one O, one O atom nearby moves 3.4 Å, into the empty site, and then has 1 O at 1.39 Å. At a charge of +2, one O atom nearby moves 2.4 Å, into the empty site, and then has 2 O at 1.46 to 1.51 Å. At a charge of +3, with one unpaired electron and 96% of the atoms' spin on three O, one O atom nearby moves 2.4 Å, into the empty site, and then has 1 O at 1.20 Å.", "At a charge of +1, HSE06 leaves a force of 1.9 eV/Å, net of any in the perfect cell, on an atom, so that state might gain up to some tenths of an eV by relaxing. With self-interaction taken out, the study in r²SCAN traps a hole 2.81 eV from the valence-band top, at a charge of −1. Methods can differ by half an eV or more on such a carrier, even on one structure.", "At a charge of +1 and 0 at least one starting structure didn't settle, or rearranged the whole cell, and is left out. At a charge of 0 or above, the vacancy's holes can bond the anions around it in many ways. So further starting structures brought those anions together, or moved one towards the empty site. The most promising new structures, if any, were also relaxed in r²SCAN, and count where it finds them clearly lower. A still lower one isn't ruled out.", "In the study in r²SCAN, the last hole at a charge of +3 and +2 is bound hardly more deeply, if at all, than one that traps itself in the perfect crystal, which gains 0.91 eV with its self-interaction avoided. So it may belong or pass to the host, and those charges may not be stable. HSE06 often makes so wide a gap too narrow, by a few tenths of an eV or, in the widest, by over 2 eV, so levels may lie further from one edge or both than is given, and one just inside the true gap may be missed.", "The remaining notes are on the crystal's structure and ground state.", "The crystal lies 7 meV per atom above another structure of this formula, a measured one (COD 1548551) in space group P2_1/c."]}, "run_times": {"this_property": ["Our DFT code, r²SCAN single point (20 atoms, 45 k-points): 10 s on 4 vCPUs (AMD EPYC 7R43).", "Our DFT code, HSE06 single point with band energies (20 atoms, 30 k-points, bands at 1 k-point): 41 s on 16 vCPUs (AMD EPYC).", "Our DFT code, r²SCAN single point with band energies (20 atoms, 100 k-points, bands at 4 k-points): 12 s on 4 vCPUs (AMD EPYC).", "Our DFT code, r²SCAN DFPT Γ-point phonons, permittivity and Born charges with their ground state (20 atoms, 45 k-points, further k-points of its own for the field's response): 2.0 min on 4 vCPUs (Intel Xeon Platinum 8488C).", "pydefect, finite-size charge corrections, 46 runs: 2 to 3 s each on 4 vCPUs, summing to 1.9 min.", "Its runs, timed or not, include those on the perfect crystal, and the semilocal search for the defect's structures."]}}